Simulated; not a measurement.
{"formula": "DyZn2", "space_group": "Imma", "property": "phonon-limited electrical resistivity", "method": {"name": "Harmonic phonons and their coupling to the electrons by linear response in r²SCAN, without spin–orbit coupling, and then the Boltzmann equation, whose result our own script scales to the converged plasma energy", "program": "our DFT code", "known_error": "In our tests it gave 0.35 to 1.6 times the measured resistivities of 37 compounds, and typically 0.85 times, but no crystal in those tests has 4f moments."}, "notes": ["The mesh of phonons stands for a supercell 12 Å wide. The electrons' smearing of 0.4 eV, with which the phonons were calculated, can hide a weak charge-density wave. For the sums over the Fermi surface, the phonons and their coupling were interpolated onto a much denser mesh.", "The resistivity that is given without an axis is the inverse of the conductivity's mean over directions, the mean free path is a mean too, and the plasma energy a root mean square.", "The 4f moments of Dy, which would scatter the carriers too, are left out.", "In our tests on 20 superconductors, λ in r²SCAN was typically 1.5 times the value inferred from experiment.", "The remaining notes are on the crystal's structure and ground state.", "Dy is calculated as trivalent, with its 4f electrons held in the core, so their moment and levels are left out. Its PAW file is pslibrary's, regenerated with an added f projector that was set by agreement with VASP."], "caution": "Some of these results are doubtful; see the notes after them.", "structure": {"cell": {"a": 4.422, "b": 7.06, "c": 7.497}, "sites": [["Dy", "4e", 0, 0.25, 0.0284], ["Zn", "8h", 0, 0.0433, 0.6659]], "relaxed_in": "r²SCAN", "starting_structure": "a calculated one from the Materials Project"}, "values": {"resistivity_300K_microohm_cm": 33, "resistivity_by_axis_300K_microohm_cm": {"a": 26, "b": 39, "c": 38}, "resistivity_rise_300K_percent_per_K": 0.35, "resistivity_77K_microohm_cm": 6.6, "resistivity_of_8nm_wire_along_best_of_three_axes_300K_microohm_cm": 37, "current_weighted_mean_free_path_300K_nm": 4.8, "drude_lifetime_300K_fs": 8.0, "electronic_thermal_conductivity_by_wiedemann_franz_300K_W_per_m_K": 22, "plasma_energy_eV": 4.3, "plasma_energy_by_axis_eV": {"a": 4.8, "b": 3.9, "c": 4.0}, "root_mean_square_fermi_speed_1e6_m_per_s": 0.5, "states_of_both_spins_at_fermi_level_per_eV_per_atom": 0.53, "electron_phonon_coupling_lambda": 0.49, "transport_electron_phonon_coupling": 0.52, "phonon_energy_below_which_half_of_the_transport_coupling_lies_meV": 11, "phonon_energy_below_which_half_of_the_resistivity_at_77K_lies_meV": 10}, "ground_state": {"method": "r²SCAN", "program": "our DFT code", "energy_above_hull_meV_per_atom": 0, "magnetic_order_without_4f_moments": "none"}, "notes_on_the_results": {"notes": ["In μΩ cm, the resistivity is 1207 times the transport coupling, λ_tr, over the square of the plasma energy in eV, times 0.98 for how fully 300 K excites the phonons, and times 0.99 for the rest: the current favours the states that scatter least, and the bands change within kT of the Fermi level. The rise with temperature and the value at 77 K are by Ziman's formula, which at 77 K lay 10 to 80% above the full Boltzmann equation in our tests.", "The wire is a square one along a, the best of three directions at right angles, whose walls scatter every electron diffusely. Wires in other directions may differ: in our two tests on cubic metals, they gave up to 7% more in NiAl, and about twice as much in ReO₃.", "The mean free path isn't scaled to the converged plasma energy, and its convergence with the mesh for the Fermi surface wasn't checked. With an eighth of the points on the mesh for the Fermi surface, the resistivity comes out within 1%, and the wire's differs by under 1%. The full mesh's density of states is within 3% of the converged one. The phonons' own mesh wasn't refined. At q = (0, 0.5, 0.5) and q = (0.5, 0, 0.5) in the reciprocal axes of the cell that is given, where a distortion would double the primitive cell, the phonons are merely interpolated, so an instability there could be missed.", "The remaining notes are on the crystal's structure and ground state.", "Learned potentials relaxed some other structures of this formula and put them higher, and DFT didn't calculate them, so one may still be lower."]}, "run_times": {"this_property": ["Our DFT code, r²SCAN single point, 2 runs (6 atoms): 8 s (75 k-points) and 14 s (768 k-points) on 4 vCPUs (Intel Xeon).", "Our DFT code, r²SCAN relaxation (6 atoms, 360 k-points, 4 steps): 13 s on 4 vCPUs (Intel Xeon).", "Our DFT code, r²SCAN DFPT electron–phonon coupling with its ground state, Boltzmann resistivity and Eliashberg equations (6 atoms, 432 k-points, 16-point q-mesh, 8,192-point fine k- and q-mesh): 31 min on 60 vCPUs (Intel Xeon).", "Together these used 31 vCPU-hours."]}}